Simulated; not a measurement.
{"material": "amorphous Ag₂₅Si₆Se₆₉", "family": "selector and phase-change alloys", "design": {"base": "Se", "second": "Si", "second_percent": 6, "third": "Ag", "third_percent": 25, "fourth": null, "fourth_percent": 0}, "nominal_atomic_percent": {"Ag": 25.0, "Se": 69.0, "Si": 6.0}, "method": "One cell of this glass, which learned potentials quenched from the melt and DFT then relaxed. One cell's values scatter about the glass's. The melts were cooled under a load, which was chosen to bring six trial glasses near their measured densities. So fast a quench leaves more disorder than a real glass has, and the composition may really crystallise or unmix. VASP then calculated the cells in r²SCAN+rVV10 at one k-point, without spin. A cell counts as relaxed if no force is over 0.15 eV/Å. A learned potential proposes how the ions follow a strain or a field, and directions in which it slides are pinned. That can leave one cell's modulus a fifth too high. The moduli are Voigt's averages, an upper bound. Neighbours are counted within 0.4 Å of the sum of their covalent radii but not across four-membered rings, and their means are over the atoms. The mean bond length averages each kind of bond's median. The formation energy is from the elements' crystals and molecules, whose runs had their own cutoff and k-meshes, with no correction. The electrons' responses are plain r²SCAN's. The spectrum is of independent electrons on a finer mesh, with the empty bands raised by HSE06's shift. Tauc's line is fitted where α is 100,000 to 400,000 per cm. The index is at 1550 nm, from that spectrum alone. The index leaves out the defects' absorption, below the Tauc gap or under 0.25 eV in r²SCAN. A nearly gapless cell's index can be a fifth from the others'.", "check_against_measurements": {"summary": "Against measurements on chalcogenide films and glasses, this method's mean error, and its root-mean-square error in a change, were: density 3% low and 4% (32 cases, and 1 with no value); Young's modulus 14% low and 20% (32 cases); index 7% high and 11% (18 cases); dielectric constant κ 4% high and 24% (8 cases, and 2 with no value); Tauc gap 22% low and 29% (27 cases). Over amorphous materials of all sorts, they were 1% high and 2% for 50 bond lengths, and 1% high and 13% for 53 coordination numbers. Between like materials the Tauc gap did no better than predicting no change. There were too few cases to judge dielectric constant κ. No formation energy or thermal conductivity was compared.", "properties": {"density": {"bar": "met", "least_change_taken_as_resolved": "10%"}, "Young's modulus": {"bar": "missed, with an error in a change of 20%, against a bar of 13% and 44% for predicting no change", "least_change_taken_as_resolved": "22%"}, "refractive index": {"bar": "missed, with an error in a change of 11%, against a bar of 3.5% and 22% for predicting no change", "least_change_taken_as_resolved": "13%"}, "mean bond length": {"bar": "missed, with an error in a change of 2.7% among films, against a bar of 2% and 22% for predicting no change", "least_change_taken_as_resolved": "4%"}, "mean coordination number": {"bar": "missed, with an error in a change of 13% (15% among films), against a bar of 10% and 69% for predicting no change", "least_change_taken_as_resolved": "17%"}}, "failed": {"Tauc gap, between like materials": "an error in a change of 29%, against a bar of 9% and 24% for predicting no change"}}, "atoms_in_the_cell": {"Ag": 26, "Se": 71, "Si": 6}, "density_g_per_cm3": 5.647, "youngs_modulus_gpa": 28.483, "mean_coordination": 3.573, "mean_bond_length_angstrom": 2.593, "formation_energy_ev_per_atom": -0.056, "bulk_modulus_gpa": 29.984, "shear_modulus_gpa": 10.615, "failures": [], "structure_from_the_learned_potential": {"cubic_cell_side_angstrom": 13.56, "positions_angstrom": {"Ag": [[10.916, 8.829, 3.853], [8.199, 1.696, 6.421], [9.043, 12.304, 11.33], [13.291, 6.131, 8.626], [9.987, 4.613, 0.893], [12.348, 0.222, 0.267], [8.32, 0.067, 1.855], [11.565, 12.781, 5.831], [6.362, 8.706, 12.091], [2.597, 0.359, 4.789], [13.488, 13.446, 3.856], [0.793, 6.814, 1.616], [1.71, 5.19, 12.967], [8.813, 5.145, 3.792], [12.663, 4.234, 6.408], [0.996, 9.736, 6.104], [0.637, 1.321, 9.954], [11.302, 4.495, 11.726], [5.405, 10.666, 6.048], [12.889, 11.76, 11.913], [10.411, 9.262, 6.864], [6.79, 2.127, 12.592], [2.737, 5.429, 3.736], [6.659, 7.43, 8.578], [4.986, 4.097, 2.068], [2.718, 2.093, 2.54]], "Se": [[8.12, 10.409, 6.264], [9.38, 7.532, 9.343], [12.753, 10.706, 4.334], [3.389, 6.62, 0.839], [4.133, 2.346, 5.695], [12.804, 7.624, 10.745], [6.8, 3.233, 8.057], [12.758, 8.056, 7.026], [11.938, 1.723, 2.669], [4.594, 2.283, 0.359], [4.77, 11.961, 12.416], [10.766, 10.449, 11.687], [0.846, 2.989, 8.011], [3.954, 13.244, 2.555], [5.162, 6.233, 3.435], [2.657, 8.525, 7.845], [2.994, 8.169, 11.035], [13.405, 9.376, 0.769], [2.865, 6.536, 6.546], [11.342, 4.333, 9.021], [1.087, 12.728, 1.626], [9.652, 7.178, 5.496], [1.76, 4.704, 9.479], [12.102, 5.436, 2.287], [2.707, 11.672, 11.168], [0.93, 2.918, 0.656], [10.132, 3.546, 5.545], [9.249, 5.3, 8.649], [5.012, 3.348, 10.371], [0.275, 0.794, 6.262], [6.438, 5.395, 5.269], [8.27, 10.339, 3.904], [1.468, 7.891, 3.958], [6.012, 10.763, 3.494], [2.971, 12.355, 7.876], [1.105, 3.536, 4.287], [3.653, 8.658, 13.236], [2.613, 9.768, 2.996], [5.897, 6.204, 10.778], [11.404, 11.273, 8.077], [0.659, 12.748, 7.98], [6.375, 13.22, 7.092], [8.452, 2.724, 2.289], [0.892, 9.305, 10.931], [7.371, 12.212, 13.457], [11.154, 8.565, 1.236], [7.201, 7.556, 5.988], [5.824, 12.292, 10.192], [6.024, 2.399, 4.19], [6.099, 13.452, 3.551], [9.392, 0.07, 4.684], [7.15, 10.322, 10.04], [8.66, 6.895, 1.794], [12.938, 6.257, 12.655], [10.668, 12.242, 1.544], [1.277, 13.361, 11.907], [7.332, 0.537, 10.592], [10.682, 1.018, 11.003], [6.731, 6.489, 0.482], [12.449, 6.601, 5.168], [10.474, 1.219, 8.581], [3.925, 1.411, 9.313], [7.91, 10.009, 0.634], [3.368, 3.252, 12.103], [2.924, 11.456, 5.667], [8.733, 3.844, 12.184], [9.53, 12.617, 8.524], [3.73, 5.197, 8.257], [9.35, 7.428, 11.746], [12.514, 2.121, 12.001], [4.828, 9.393, 8.245]], "Si": [[0.577, 10.724, 2.498], [7.704, 5.849, 12.065], [9.972, 2.084, 3.845], [5.351, 1.6, 7.532], [10.17, 10.455, 0.311], [13.318, 3.578, 2.466]]}}, "structure_relaxed_by_dft": {"cubic_cell_side_angstrom": 13.614, "positions_angstrom": {"Ag": [[10.637, 8.994, 3.851], [8.278, 1.704, 6.538], [9.521, 13.228, 12.488], [13.273, 6.426, 8.808], [10.159, 4.362, 0.814], [12.306, 0.212, 0.139], [8.17, 0.34, 1.281], [11.352, 12.725, 5.815], [6.481, 8.631, 12.074], [2.199, 0.906, 4.875], [13.373, 13.443, 3.924], [0.493, 6.802, 1.441], [2.551, 5.591, 11.981], [9.185, 5.206, 3.717], [12.859, 4.311, 6.561], [0.925, 9.889, 5.764], [1.185, 1.145, 10.014], [11.603, 4.338, 11.813], [5.417, 10.121, 6.486], [12.825, 11.565, 11.915], [10.428, 9.329, 6.991], [6.99, 2.157, 12.975], [2.634, 5.304, 3.734], [6.847, 7.091, 8.64], [4.941, 4.326, 1.873], [2.695, 2.381, 2.409]], "Se": [[8.114, 10.415, 6.515], [9.566, 7.405, 9.463], [12.614, 10.745, 4.162], [3.218, 6.679, 0.79], [4.037, 2.547, 5.922], [12.908, 7.63, 11.139], [6.866, 3.25, 8.131], [12.878, 8.324, 7.117], [11.888, 1.698, 2.624], [4.645, 2.246, 0.435], [4.896, 11.8, 12.316], [10.396, 10.689, 11.655], [1.05, 2.995, 8.187], [3.599, 13.494, 2.859], [4.991, 6.314, 3.466], [2.944, 9.044, 7.072], [3.073, 8.088, 11.02], [13.135, 9.471, 0.547], [3.123, 6.747, 6.464], [11.65, 4.287, 8.997], [0.818, 12.834, 1.528], [9.836, 7.222, 5.628], [1.766, 4.925, 9.418], [11.851, 5.508, 2.422], [2.862, 11.532, 10.574], [0.879, 3.427, 0.845], [10.096, 3.498, 5.491], [9.488, 5.188, 8.722], [4.978, 3.202, 10.516], [13.606, 0.741, 6.424], [6.533, 5.385, 5.034], [8.145, 10.473, 4.147], [1.288, 7.844, 3.688], [5.848, 10.285, 3.937], [3.118, 12.393, 7.4], [0.834, 3.627, 4.496], [3.817, 8.626, 13.216], [2.374, 9.754, 2.713], [6.154, 6.061, 10.956], [11.436, 11.37, 8.11], [0.775, 12.858, 8.05], [6.441, 13.383, 7.072], [8.349, 2.749, 2.262], [1.04, 9.315, 10.909], [6.5, 12.029, 0.577], [10.93, 8.639, 1.189], [7.208, 7.383, 6.082], [6.204, 12.519, 10.332], [5.836, 2.436, 4.304], [5.81, 0.181, 3.588], [9.221, 0.062, 4.7], [7.467, 10.188, 9.944], [8.437, 7.083, 2.14], [13.555, 5.915, 12.644], [10.371, 12.399, 1.369], [1.425, 12.904, 11.794], [7.63, 0.565, 10.964], [11.422, 0.585, 10.781], [6.885, 6.196, 0.608], [12.452, 6.717, 5.424], [10.465, 1.287, 8.583], [4.089, 1.207, 9.492], [7.649, 9.933, 0.651], [3.334, 3.091, 12.238], [2.764, 11.809, 5.164], [9.012, 3.664, 12.168], [9.576, 12.745, 8.708], [3.828, 5.625, 8.376], [9.618, 7.265, 11.895], [12.972, 1.987, 11.884], [5.449, 9.498, 8.95]], "Si": [[0.336, 10.769, 2.274], [7.976, 5.686, 12.229], [9.889, 2.025, 3.793], [5.391, 1.65, 7.608], [9.871, 10.505, 0.21], [13.15, 3.663, 2.613]]}}, "run_times": ["melt and quench on the learned potential PET-MAD-S 1.6 (with VASP's single points, to correct its pressure), 6 runs (97 to 103 atoms): 2,810 to 7,314 s each on 4 vCPUs (AMD EPYC, Intel Xeon).", "r²SCAN+rVV10 relaxation in VASP, 6 runs (97 to 103 atoms): 1,676 to 2,534 s each on 16 vCPUs (AMD EPYC, Intel Xeon).", "r²SCAN response to a field in VASP, with no result, 3 runs: 79 to 139 s each on 16 vCPUs (AMD EPYC, Intel Xeon).", "r²SCAN+rVV10 elastic constants in VASP, 6 runs (97 to 103 atoms): 968 to 2,569 s each on 16 vCPUs (AMD EPYC, Intel Xeon).", "HSE06 levels in VASP, 4 runs (97 to 103 atoms): 223 to 674 s each on 16 vCPUs (AMD EPYC).", "r²SCAN optical spectrum in VASP, 4 runs (97 to 103 atoms): 660 to 900 s each on 16 vCPUs (AMD EPYC, Intel Xeon).", "r²SCAN response to a field in VASP (103 atoms): 6,351 s on 16 vCPUs (AMD EPYC).", "a step, with no result: 363 s on 16 vCPUs (Intel Xeon)."]}